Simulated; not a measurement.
{"formula": "YSc2Te4", "space_group": "C2/m", "property": "relaxed structure and formation energy", "method": {"name": "r²SCAN+rVV10", "program": "dft", "known_error": "On compounds with a large volume per atom in our tests, it missed measured formation enthalpies by 0.06 eV per atom and volumes by 1.7% on average. Its competing phases and elements may have used any of our builds. Put on one zero, their energies agreed within 0.13 meV per atom in nine of ten, but about one magnetic run in fifty ended in another state."}, "notes": ["A learned potential took the relaxation's first steps, and DFT finished it. No distortion of lower symmetry was looked for, except any that an order of spins or orbitals brings, so the crystal may be unstable against one.", "The values with spin–orbit coupling rest on a further run, with no atom moved. All the others leave it out.", "The hull is built from a list of measured and predicted phases of these elements, in the same method. Most of those were relaxed by a learned potential and then loosely by DFT, which in a few left the potential's cell as it was.", "In our tests the cohesive energies of 22 transition metals missed by 0.4 eV per atom on average, and a compound carries its elements' errors in proportion.", "The states at the Fermi level are averaged over about 0.1 eV.", "A label such as Te1 counts that element's sites, in the structure's order.", "The formation energy is relative to hcp Y (ferromagnetic in r²SCAN+rVV10, unlike the real metal; the moments lower that metal by about 40 meV per Y atom), hcp Sc (ferromagnetic in r²SCAN+rVV10, unlike the real metal; the moments lower that metal by about 40 meV per Sc atom) and trigonal Te.", "Our list of phases has no other structure of this formula, so none was compared."], "values": {"formation_energy_eV_per_atom": -1.506, "energy_above_hull_meV_per_atom": 27, "cohesive_energy_eV_per_atom": 4.76, "band_gap_eV": 0.0, "states_at_fermi_level_per_eV_per_atom": 0.51, "unenhanced_sommerfeld_coefficient_mJ_per_K2_per_mol_of_atoms": 1.2, "density_g_per_cm3": 5.38, "volume_Å3_per_atom": 30.42, "magnetic_order": "none", "formation_energy_with_spin_orbit_eV_per_atom": -1.496, "band_gap_with_spin_orbit_eV": 0.0, "states_at_fermi_level_with_spin_orbit_per_eV_per_atom": 0.51, "dimensions_of_bonding": 3, "is_polar": false, "nearest_neighbours_Å": {"Sc–Te": 2.9, "Y–Te": 3.04}, "neighbours": {"Y": "6 Te (2 at 3.04 and 4 at 3.07 Å) and 2 Sc at 3.58 Å [YTe₆ octahedron, angles 86 to 94°]", "Sc": "6 Te at 2.90 to 2.99 Å and 1 Y at 3.58 Å [ScTe₆ octahedron, angles 84 to 95°]", "Te1": "3 Sc (2 at 2.90 and 1 at 2.92 Å) and 1 Y at 3.04 Å", "Te2": "3 Sc (1 at 2.97 and 2 at 2.99 Å) and 2 Y at 3.07 Å"}, "shortest_distances_of_other_pairs_Å": {"Sc–Sc": 3.94}, "lowest_mixture_of_other_formulas": [{"formula": "Sc5Te6", "space_group": "P-3m1", "share_of_atoms": 0.393, "formation_energy_eV_per_atom": -1.443, "structure_is_by_analogy": true}, {"formula": "Y2Te3", "space_group": "Fddd", "share_of_atoms": 0.357, "formation_energy_eV_per_atom": -1.685, "structure_is_from": "the Materials Project"}, {"formula": "Sc3Te4", "space_group": "Pbam", "share_of_atoms": 0.25, "formation_energy_eV_per_atom": -1.455, "structure_is_by_analogy": true}], "energy_above_that_mixture_meV_per_atom": 27}, "structure": {"cell": {"a": 15.739, "b": 4.182, "c": 7.232, "beta": 116.53}, "sites": [["Y", "2a", 0, 0, 0], ["Sc", "4i", 0.2538, 0, 0.2726], ["Te", "4i", 0.1247, 0, 0.464], ["Te", "4i", 0.3639, 0, 0.0289]], "relaxed_in": "r²SCAN+rVV10", "before_relaxation": {"source": "a calculated one from the Alexandria database", "space_group": "C2/m", "cell": {"a": 15.906, "b": 4.193, "c": 7.285, "beta": 116.82}, "sites": [["Y", "2a", 0, 0, 0], ["Sc", "4i", 0.2529, 0, 0.2729], ["Te", "4i", 0.1255, 0, 0.4645], ["Te", "4i", 0.3648, 0, 0.0327]]}}, "notes_on_the_results": {"notes": ["Through its 6 Te, Y shares faces with 2 Sc, edges with 2 Y, and corners with 12 Sc. Through its 6 Te, Sc shares a face with 1 Y, edges with 6 Sc, and corners with 6 Y.", "The relaxed crystal is itself among the listed phases, one from Alexandria.", "No lower state came from starting with parallel or opposed spins. The first, coarse run had moments, which died in the relaxation."]}, "run_times": {"relaxation_and_ground_state": ["The learned potential PET-MAD, first guess at the structure, which DFT may not use (7 atoms): 12 s on 4 vCPUs (AMD EPYC).", "r²SCAN+rVV10 single point, 4 runs (7 atoms): from 11 s (160 k-points, light settings) to 15 s (200 k-points, light settings) on 4 vCPUs (AMD EPYC), summing to 52 s.", "r²SCAN+rVV10 single point, 9 runs: from 10 s (7 atoms, 160 k-points, spin-polarised, light settings) to 32 s (14 atoms, 96 k-points, spin-polarised, light settings) on 16 vCPUs (AMD EPYC), summing to 2.5 min.", "r²SCAN+rVV10 relaxation, 2 runs (7 atoms, 200 k-points, spin-polarised, 6 steps): 22 to 23 s each on 16 vCPUs (AMD EPYC).", "r²SCAN+rVV10 single point with band energies (7 atoms, 240 k-points, bands at 282 k-points): 17 s on 16 vCPUs (AMD EPYC).", "r²SCAN+rVV10 single point with density of states (7 atoms, 80 k-points, 640-point k-mesh for the density of states): 8 s on 16 vCPUs (AMD EPYC).", "r²SCAN+rVV10+SOC single point with density of states (7 atoms, 80 k-points, 640-point k-mesh for the density of states): 62 s on 16 vCPUs (Intel Xeon).", "Together these used 79 vCPU-minutes."]}}